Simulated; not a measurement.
{"formula": "CaAlAsO", "space_group": "P6_3mc", "property": "dielectric response", "method": {"name": "r²SCAN perturbation theory, at 0 K", "program": "dft", "known_error": "In our tests against measurements, in r²SCAN, electronic permittivities of main-group and closed-shell compounds were typically 4% too high (65 crystals), and static ones under 20 were 4% off (85, mostly measured at room temperature)."}, "notes": ["The indices and the reflectance, at normal incidence, hold well below the gap and above the vibrations, and the polarisability is by Clausius and Mossotti's relation. A single permittivity is a mean over directions, and the single index and the reflectance follow from the mean electronic permittivity. The principal indices are listed lowest first, and the birefringence is their spread.", "Tensors have x along a and y in the plane of a and b, and a Born tensor is that of the atom at its site's listed position, with a row for each direction of the field.", "The listed frequencies are harmonic, at Γ and transverse, with each degenerate set given once. Stability away from Γ wasn't calculated.", "The static permittivity is for a cell that keeps its shape, so it leaves out any part from a piezoelectric strain.", "The remaining notes are on the crystal's structure and ground state.", "The gap in r²SCAN is typically 20 to 30% too narrow, by our tests."], "caution": "Some of these results are doubtful; see the notes after them.", "structure": {"cell": {"a": 3.898, "c": 11.277}, "sites": [["Ca", "2b", "1/3", "2/3", 0], ["Al", "2a", 0, 0, 0.2195], ["As", "2b", "1/3", "2/3", 0.3025], ["O", "2a", 0, 0, 0.0642]], "relaxed_in": "r²SCAN", "starting_structure": "a calculated one from the Alexandria database"}, "values": {"static_permittivity": 11.6, "electronic_permittivity": 5.79, "ionic_permittivity": 5.76, "refractive_index": 2.41, "principal_refractive_indices": [2.148, 2.526, 2.526], "birefringence": 0.378, "reflectance_below_the_gap": 0.17, "electronic_polarisability_Å3_per_formula_unit": 10.9, "static_permittivity_tensor": [[12.0, 0, 0], [0, 12.0, 0], [0, 0, 10.7]], "electronic_permittivity_tensor": [[6.38, 0, 0], [0, 6.38, 0], [0, 0, 4.61]], "born_charges_e": [{"site": "Ca", "mean": 2.5, "tensor": [[2.31, 0, 0], [0, 2.31, 0], [0, 0, 2.9]]}, {"site": "Al", "mean": 2.34, "tensor": [[2.66, 0, 0], [0, 2.66, 0], [0, 0, 1.7]]}, {"site": "As", "mean": -2.34, "tensor": [[-2.75, 0, 0], [0, -2.75, 0], [0, 0, -1.52]]}, {"site": "O", "mean": -2.5, "tensor": [[-2.21, 0, 0], [0, -2.21, 0], [0, 0, -3.08]]}], "infrared_active_frequencies_cm-1": [144, 176, 304, 320, 358, 729], "permittivity_that_each_adds": [0.91, 1.61, 0.69, 0.16, 2.12, 0.27], "other_optical_frequencies_cm-1": [77, 122, 129, 197, 305, 335, 361, 795], "highest_polar_longitudinal_frequency_cm-1": 794}, "ground_state": {"method": "r²SCAN", "program": "dft", "energy_above_hull_meV_per_atom": 44, "magnetic_order": "none"}, "notes_on_the_results": {"notes": ["The k-mesh may be coarse for the vibrations. It wasn't refined further, since a small error in their forces would change the static permittivity by under 4%.", "Of the 5.76 that the ions add to the mean permittivity, 2.12 comes from the vibration at 358 cm⁻¹ (kinetic energy 71% Al, 15% As and 13% O), 1.61 from that at 176 cm⁻¹ (63% Ca and 37% As) and 0.91 from that at 144 cm⁻¹ (59% Ca and 30% As). The polar vibrations' mean frequency, weighted by what each adds and taken over inverse squares, is 218 cm⁻¹.", "The lowest optical vibration's kinetic energy is 58% As, 20% Al and 15% Ca, and the highest one's 66% O and 33% Al."]}, "run_times": {"this_property": ["r²SCAN DFPT Γ-point phonons, permittivity and Born charges with their ground state (8 atoms, 147 k-points, 484-point k-mesh for the density and further k-points of its own for the field's response): 39 s on 16 vCPUs (AMD EPYC)."]}}